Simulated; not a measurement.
{"formula": "LiZnSb", "space_group": "P6_3mc", "property": "band gap under pressure", "method": {"name": "r²SCAN, from cells of slightly less and more volume with the shape and atoms relaxed, at 0 K", "program": "dft", "known_error": "In our tests of r²SCAN on nine mostly stiff crystals without moments, the gap's dE/d ln V was on average 1.0 eV from the measured one and its dE/dP 7 meV per GPa, though a soft crystal's error per GPa can be many times that."}, "notes": ["The slopes leave out spin–orbit coupling, which can change them.", "The remaining notes are on the crystal's structure and ground state.", "With spin–orbit coupling a gap in r²SCAN is usually too narrow, so it needn't be nearer the real one than the gap without."], "caution": "Some of these results are doubtful; see the notes after them.", "values": {"gap_slope_with_pressure_meV_per_GPa": null, "gap_slope_with_log_volume_eV": null, "least_direct_gap_slope_with_log_volume_eV": -0.61, "hydrostatic_bulk_modulus_GPa": 51.2}, "structure": {"cell": {"a": 4.42, "c": 7.171}, "sites": [["Li", "2a", 0, 0, 0], ["Zn", "2b", "1/3", "2/3", 0.167], ["Sb", "2b", "1/3", "2/3", 0.7844]], "relaxed_in": "r²SCAN", "starting_structure": "a calculated one from the Materials Project"}, "ground_state": {"method": "r²SCAN", "program": "dft", "energy_above_hull_meV_per_atom": 0, "band_gap_eV": 0.81, "band_gap_with_spin_orbit_eV": 0.62, "magnetic_order": "none"}, "notes_on_the_results": {"notes": ["With 2% less and more volume (steps of 0.02 in ln V), and the shape and atoms relaxed, the pressure changes by +1.07 and −0.98 GPa, which is a bulk modulus of 51.2 GPa. Each 1% of volume changes a by 0.31% and c by 0.38%.", "The r²SCAN gap changes by 0 meV when squeezed and by −13 meV when stretched. Those make no single slope, as the bottom of the conduction bands moves to another k-point when squeezed. The squeezed side alone gives a dE/d ln V of −0.01 eV and the stretched side −0.65, and neither counts as a result.", "The least direct gap changes by +13 meV when squeezed and by −12 meV when stretched, so its dE/d ln V is −0.61 eV and its dE/dP is 11.9 meV per GPa.", "A slope of under 1 eV in the volume is within the method's error, so even its sign is unsure.", "The remaining notes are on the crystal's structure and ground state.", "Without spin–orbit coupling, a narrow gap in r²SCAN of a compound of Sb, Te, Hg or Tl can be too wide as well as too narrow."]}, "run_times": {"this_property": ["r²SCAN relaxation in a fixed cell, 5 runs (6 atoms, 486 k-points): from 11 s (1 step) to 19 s (3 steps) on 4 vCPUs (AMD EPYC), summing to 79 s.", "r²SCAN single point with band energies, 3 runs (6 atoms, 245 k-points, bands at 40 k-points): 8 s each on 4 vCPUs (AMD EPYC), summing to 24 s.", "Together these used 6.9 vCPU-minutes."]}}